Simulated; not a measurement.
{"formula": "AgAlGeS4", "space_group": "I-4", "property": "lattice thermal conductivity", "of": {"temperature_K": 300}, "method": {"name": "the phonons' Boltzmann equation with three-phonon, four-phonon and isotope scattering, and wave-like tunnelling between branches, on forces from r²SCAN", "program": "The DFT code, phono3py 4.13 and FourPhonon 1.3, with our own scripts for the force constants", "known_error": "In our test of r²SCAN near 300 K on 44 crystals that are bonded in three dimensions, it lay typically 13% above single crystals' measured values and 50% above polycrystals', and one in ten was off by a factor of 2."}, "notes": ["The crystal is taken as perfectly ordered, and any mixing of its elements on one kind of site, as in a solid solution, would usually lower the conductivity, and greatly if their masses differ widely.", "The conductivity is a mean over directions, for the perfect lattice as it is at 0 K, whether or not that survives to this temperature.", "The force constants were fitted to the forces in 206 randomly displaced supercells, with Born charges found by perturbation theory with r²SCAN.", "The strongest bonds set the cubic forces' share, which says little of a loosely held atom.", "The carriers' medians are weighted by the heat that each mode carries, and that of the free path needn't be the product of the other two. These medians follow whichever modes still carry the heat, so more scattering can raise them.", "Branches are counted from the lowest at each wavevector.", "The phonons' mesh has 1,694 wavevectors, and a listed mode's share of the heat is that of all its equivalent wavevectors together. The modes nearest Γ also stand for the longer waves that the mesh misses, so their shares, and those of the lowest frequencies, depend on the mesh. The four-phonon rates are sampled at random, so the lifetime and share of a mode that is scattered mostly that way can be far off.", "Tunnelling between branches is in the conductivity, and is left out of the shares of the heat and of the medians.", "Wavevectors q are in the reciprocal axes of the conventional cell.", "The remaining notes are on the crystal's structure and ground state.", "r²SCAN puts Cu's and Ag's filled d levels too high, so such a compound's gap is typically 0.6 to 1.1 eV too narrow, and can close."], "values": {"conductivity_W_per_m_K": 2.4, "conductivity_by_axis_W_per_m_K": {"a": 2.4, "b": 2.4, "c": 2.5}, "isotopically_pure_conductivity_W_per_m_K": 2.4, "conductivity_in_100_nm_grains_W_per_m_K": 1.4, "conductivity_by_axis_within_one_100_nm_grain_W_per_m_K": {"a": 1.3, "b": 1.3, "c": 1.5}, "frequency_below_which_heat_is_carried_in_100_nm_grains_cm-1": {"50%": 42, "90%": 118}, "percent_of_heat_by_the_lowest_three_branches_in_100_nm_grains": 62, "lattice_thermal_diffusivity_mm2_per_s": 1.5, "isochoric_heat_capacity_MJ_per_m3_K": 1.6, "heat_carriers": {"median_free_path_nm": 68, "median_speed_km_per_s": 2.1, "median_lifetime_ps": 32, "percent_of_heat_capacity_that_carries_half_the_heat": 0.35}, "frequency_below_which_heat_is_carried_cm-1": {"50%": 26, "90%": 93}, "percent_of_heat_by_frequency_cm-1": {"0 to 20": 32, "20 to 40": 37, "40 to 60": 9, "60 to 80": 5, "80 to 100": 7, "100 to 120": 3, "120 to 140": 1, "over 140": 5}, "percent_of_heat_by_branch": {"1": 38, "2": 21, "3": 20, "4": 7, "5": 5, "6": 5, "7 to 21": 5}, "modes_that_carry_the_most_heat": [{"branch": 1, "at": "q = (1/11, 0, 0)", "equivalent_wavevectors": 4, "frequency_cm-1": 11, "speed_km_per_s": 2.3, "lifetime_ps": 280, "percent_of_heat": 7.2}, {"branch": 3, "at": "q = (1/11, 0, 0)", "equivalent_wavevectors": 4, "frequency_cm-1": 22, "speed_km_per_s": 3.9, "lifetime_ps": 73, "percent_of_heat": 5.7}, {"branch": 3, "at": "q = (0, 0, 1/7)", "equivalent_wavevectors": 2, "frequency_cm-1": 20, "speed_km_per_s": 3.9, "lifetime_ps": 150, "percent_of_heat": 5.5}, {"branch": 1, "at": "q = (1/11, 0, 1/7)", "equivalent_wavevectors": 8, "frequency_cm-1": 12, "speed_km_per_s": 1.7, "lifetime_ps": 190, "percent_of_heat": 4.6}, {"branch": 1, "at": "q = (1/11, 1/11, 1/7)", "equivalent_wavevectors": 8, "frequency_cm-1": 16, "speed_km_per_s": 2.0, "lifetime_ps": 120, "percent_of_heat": 3.7}, {"branch": 2, "at": "q = (1/11, 0, 0)", "equivalent_wavevectors": 4, "frequency_cm-1": 14, "speed_km_per_s": 2.5, "lifetime_ps": 110, "percent_of_heat": 3.5}, {"branch": 2, "at": "q = (1/11, 0, 1/7)", "equivalent_wavevectors": 8, "frequency_cm-1": 20, "speed_km_per_s": 2.5, "lifetime_ps": 64, "percent_of_heat": 3.3}, {"branch": 3, "at": "q = (1/11, 0, 1/7)", "equivalent_wavevectors": 8, "frequency_cm-1": 31, "speed_km_per_s": 3.8, "lifetime_ps": 18, "percent_of_heat": 2.2}], "heat_capacity_weighted_anharmonic_linewidth_percent_of_frequency": 3.1, "cubic_forces_at_classical_thermal_displacements_percent_of_harmonic": 18, "four_phonon_percent_of_heat_carrying_phonons_scattering": 16, "tunnelling_percent_of_conductivity": 4}, "structure": {"cell": {"a": 5.74, "c": 9.655}, "sites": [["Ag", "2a", 0, 0, 0], ["Al", "2b", 0, 0, 0.5], ["Ge", "2c", 0, 0.5, 0.25], ["S", "8g", 0.2149, 0.2435, 0.3668]], "relaxed_in": "r²SCAN", "starting_structure": "a calculated one from the Alexandria database"}, "ground_state": {"method": "r²SCAN", "program": "dft", "energy_above_hull_meV_per_atom": 8, "magnetic_order": "none"}, "notes_on_the_results": {"notes": ["The conductivity would be 20% higher without four-phonon scattering, and unchanged in the relaxation-time approximation.", "Our own correction for the longest sound waves, which phono3py's mesh samples poorly, gives 16% of the conductivity.", "The grains' walls are taken to scatter every phonon. The conductivity in grains includes 0.11 W/(m K) of tunnelling, which was calculated again with the walls' scattering added to the modes' widths. The values by axis within one grain include tunnelling.", "Tunnelling isn't calculated again for the mean values without four-phonon scattering and with one isotope of each element, but is held at 0.11 W/(m K).", "By the fitted force constants, the lowest optical mode at Γ is 61 cm⁻¹, moving the atoms mostly perpendicular to c, with 51% of its kinetic energy on Ag, 33% on S and 14% on Ge; and the lowest mode of the waves that double the cell, at q = (1/2, 0, 1/2), is 40 cm⁻¹, with 58% of its kinetic energy on Ag, 24% on S and 14% on Ge. Under 40 cm⁻¹ the fit can be off by tens of cm⁻¹, and can hide a weak instability. A mode can be low because its atoms are heavy, so these shares needn't show which atom is held most loosely.", "A separate calculation of its harmonic spectrum, by frozen waves, found no imaginary mode at its own wavevectors."]}, "run_times": {"this_property": ["Drawing of randomly displaced supercells: 1 s on 4 vCPUs (AMD EPYC).", "r²SCAN single point, 180 runs: from 8 s (21 atoms, 12 k-points) to 26 s (35 atoms, 9 k-points) on 4 vCPUs (AMD EPYC), summing to 50 min.", "r²SCAN single point, 30 runs: from 6 s (21 atoms, 32 k-points) to 13 s (35 atoms, 12 k-points) on 16 vCPUs, summing to 4.5 min.", "r²SCAN DFPT permittivity and Born charges with their ground state (7 atoms, 5×5×5 k-mesh, further k-points of its own for the field's response): 11 s on 16 vCPUs (AMD EPYC).", "phono3py and FourPhonon, phonon Boltzmann transport with three-phonon scattering and randomly sampled four-phonon processes, after a fit of force constants to given forces (7 atoms, 1,694 three-phonon q-points): 4.2 min on 16 vCPUs (AMD EPYC).", "Together these used 5.7 vCPU-hours."]}}